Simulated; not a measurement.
{"formula": "Sr2ZnO3", "space_group": "Immm", "property": "electric field gradients and quadrupole couplings", "method": {"name": "r²SCAN", "program": "dft", "known_error": "In our tests on 74 crystals, 83 quadrupole couplings of various elements lay typically 10% from the measured ones, and within 25% four times in five, though small ones can be far off."}, "notes": ["The gradients are for atoms at rest. Vzz is the tensor's principal value of largest size. A coupling is the size of eQVzz/h, for the isotope's tabulated quadrupole moment Q (Stone, IAEA, INDC(NDS)-0833, 2021). A site's number counts its element's sites in the structure's order.", "The remaining notes are on the crystal's structure and ground state.", "The gap of an oxide of Zn, Cd, In or tetravalent Sn in r²SCAN is often half the real one."], "caution": "Some of these results are doubtful; see the notes after them.", "structure": {"cell": {"a": 3.478, "b": 3.977, "c": 12.941}, "sites": [["Sr", "4i", 0, 0, 0.3501], ["Zn", "2a", 0, 0, 0], ["O", "2d", 0.5, 0, 0.5], ["O", "4i", 0, 0, 0.1571]], "relaxed_in": "r²SCAN", "starting_structure": "a calculated one from the Open Quantum Materials Database"}, "values": {"sites": {"Sr": {"Vzz_1e21_V_per_m2": 0.5, "asymmetry": 0.9, "isotope": "87Sr", "quadrupole_coupling_size_MHz": 3.72, "highest_NQR_line_MHz": 0.577}, "Zn": {"Vzz_1e21_V_per_m2": 20.6, "asymmetry": 0.01, "Vzz_axis": "along a", "isotope": "67Zn", "quadrupole_coupling_size_MHz": 60.9, "highest_NQR_line_MHz": 18.3}, "O1": {"Vzz_1e21_V_per_m2": -7.02, "asymmetry": 0.99, "isotope": "17O", "quadrupole_coupling_size_MHz": 4.35, "highest_NQR_line_MHz": 1.15}, "O2": {"Vzz_1e21_V_per_m2": 3.81, "asymmetry": 0.77, "isotope": "17O", "quadrupole_coupling_size_MHz": 2.36, "highest_NQR_line_MHz": 0.648}}}, "ground_state": {"method": "r²SCAN", "program": "dft", "energy_above_hull_meV_per_atom": 90, "magnetic_order": "none"}, "notes_on_the_results": {"notes": ["Where the asymmetry is near 1, Vzz's sign and axis say little.", "The remaining notes are on the crystal's structure and ground state.", "Another structure of this formula, one built by analogy with a form of Sr₂ZnS₃, in space group Pnma, lies 85 meV per atom below the crystal."]}, "run_times": {"this_property": ["r²SCAN single point with electric field gradients (6 atoms, 480 k-points): 8 s on 4 vCPUs (AMD EPYC)."]}}